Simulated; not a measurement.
{"reaction": "Pt(MeCp)Me3 + HF → Pt(MeCp)Me2F + CH4", "what": "Exchange of Me in trimethyl(methylcyclopentadienyl)platinum with HF, in the gas", "ligands": {"MeCp": "methylcyclopentadienyl", "Me": "methyl"}, "about": "Each species is calculated as one uncharged molecule in vacuum, in its lowest form found, whatever its form in a real solid, liquid or vapour. Molecules are chosen to fill series, and some have never been made.", "series": ["Exchange of Me in Pt(MeCp)Me3 with a co-reactant, in the gas"], "method": {"program": "The DFT code, in Gaussian basis sets, with all electrons and scalar relativity (X2C).", "structures": "Shapes, conformers and spins were searched with the learned potential OrbMol-v2. The lowest few of each spin were then relaxed in PBE0-D3(BJ), which also gave the harmonic vibrations. That used x2c-TZVPPall on C and H, and the energies' basis on other atoms.", "energies": "Single points on those structures, each with a search for lower electronic states, in x2c-TZVPPall (quadruple zeta from K on) with added diffuse functions, and with no counterpoise correction. Open shells are unrestricted, and so is a singlet where that lowers it. Each species has the spin that is lowest in ωB97M-V, which is the main method. ωB97M(2) is a double hybrid. Its second-order term can fail badly for a partly filled d shell, above all in the first row.", "CCSD(T)": "On restricted Hartree–Fock orbitals, in x2c-TZVPPall, plus MP2's change on going to x2c-QZVPPall with added diffuse functions. Hf to Hg instead have cc-pwCVTZ-PP and cc-pwCVQZ-PP, with core potentials. The valence is correlated, with any shells just under it, and the rest is frozen. It isn't extrapolated to a complete basis.", "thermal_terms": "An ideal gas at 1 bar, of rigid rotors with PBE0-D3(BJ)'s unscaled harmonic vibrations. The entropy of modes under about 100 cm⁻¹ is damped by Grimme's formula. Only one conformer counts, so entropies and free energies of floppy molecules are rough. All the methods share these terms, and the spin–orbit shift.", "charges_and_bond_orders": "Intrinsic charges and spin populations come from the DFT code's own form of intrinsic atomic orbitals, and bond orders are Wiberg–Mayer indices in similar orbitals.", "spin_orbit_coupling": "Its shift is that of self-consistent two-component PBE0, in a triple-zeta basis with spin–orbit core potentials on heavy atoms. A light degenerate radical has its first-order lowering instead, and a free F, Cl or Br atom has its hydride's shift plus that lowering (an atom's from the DFT code's built-in PBE atom)."}, "check_against_measurements": "This reaction counts as unchecked, as the check had too few cases like it. On 30 measured exchange enthalpies (nearly all the mean, per ligand, of replacing all of a centre's halides, methyls or hydrides with HF or water), ωB97M-V is off by a mean of 5 kJ/mol (11%), and passes the marks that were set beforehand.", "check_of_the_search": "Of 139 random reactions that were searched again, with 2.5 times the effort and other random starts, 0 of 263 species and 2 of 32 saddles came out over 4 kJ/mol lower. The largest fall in a barrier was 41 kJ/mol (13%). The reaction enthalpies moved by a mean of 0.1 kJ/mol (0.04%). That leaves out 1 whose repeat hadn't ended.", "products_less_reactants": {"enthalpy_at_298_K_kJ_per_mol": {"ωB97M-V": 4.6, "PBE0-D3(BJ)": 7.1, "r²SCAN-D4": -13.2, "ωB97M(2)": 8.3, "CCSD(T)": 16.9}, "agreement": "The 5 values disagree on its sign. They span 30 kJ/mol, or 649% of ωB97M-V's.", "its_parts_kJ_per_mol": {"ωB97M-V electronic energy": 5.9, "spin–orbit shift": -2.2, "PBE0-D3(BJ) zero-point energy": 2.0, "heating to 298 K": -1.1}, "PBE0-D3(BJ)_entropy_at_298_K_J_per_mol_K": -4, "ωB97M-V_Gibbs_energy_at_1_bar_kJ_per_mol": {"298 K": 6, "500 K": 7, "700 K": 9}, "D3(BJ)_dispersion's_part_of_PBE0's_value_kJ_per_mol": 9.2}, "barrier": {"path": "One step, in the reactant's spin, in which one molecule of the co-reactant binds to the centre, and passes a hydrogen to the leaving ligand's donor atom. No other mechanism was searched, and one may be faster. Any complex of the two reactants isn't calculated here. Where a Lewis acid meets a base such as NH3 or H2O, the barrier from their complex can be higher by 100 kJ/mol or more.", "search": "It's the lowest found in 24 tries with the learned potential OrbMol-v2, refined in PBE0-D3(BJ). It was followed downhill to both sides in PBE0-D3(BJ) too.", "check_against_measurements": "This kind of step is unchecked, as the check had no such case. A check on 9 measured activation energies (of β-hydride elimination from alkyls of B, Al and Ga, and of the decay of SiH4, Si2H6 and GeH4) missed its marks, as only 5 gave a saddle in PBE0. With ωB97M-V added for such saddles, 9 of the same cases give one, and ωB97M-V is off by a mean of 10 kJ/mol (6.3%), and most on Si2H6, whose saddle lies under its products. Its changes between like molecules are 83% off, and too few are clear for a verdict.", "from_the_separate_reactants_to_the_saddle_without_tunnelling": {"enthalpy_at_298_K_kJ_per_mol": {"ωB97M-V": 151.4, "PBE0-D3(BJ)": 137.8, "r²SCAN-D4": 110.2, "ωB97M(2)": 158.1, "CCSD(T)": 158.6}, "agreement": "The 5 values agree on its sign. They span 48 kJ/mol, or 32% of ωB97M-V's.", "its_parts_kJ_per_mol": {"ωB97M-V electronic energy": 163.0, "spin–orbit shift": -2.2, "PBE0-D3(BJ) zero-point energy": -5.3, "heating to 298 K": -4.1}, "PBE0-D3(BJ)_entropy_at_298_K_J_per_mol_K": -143, "ωB97M-V_Gibbs_energy_at_1_bar_kJ_per_mol": {"298 K": 194, "500 K": 223, "700 K": 253}, "D3(BJ)_dispersion's_part_of_PBE0's_value_kJ_per_mol": -5.7}, "saddle_in_PBE0-D3(BJ)": {"imaginary_wavenumber_cm⁻¹": 992, "breaking": [{"bond": "F–H", "length_Å": 1.248, "order": 0.3}, {"bond": "Pt–C", "length_Å": 2.323, "order": 0.27}], "forming": [{"bond": "C–H", "length_Å": 1.327, "order": 0.5}, {"bond": "Pt–F", "length_Å": 2.246, "order": 0.15}], "moving_hydrogen's_intrinsic_charge_e": 0.31, "centre's_intrinsic_charge_e": 1.06, "atoms_Å": "Pt 0.000 0.000 0.000; C -2.227 -0.767 1.454; C -2.678 0.520 1.474; C -3.079 1.327 2.655; C -2.621 1.024 0.117; C -2.197 0.022 -0.730; C -1.797 -1.106 0.104; H -2.090 -1.401 2.318; H -2.379 2.151 2.806; H -3.084 0.720 3.560; H -4.076 1.755 2.524; H -2.889 2.028 -0.181; H -2.178 0.051 -1.809; H -1.730 -2.123 -0.259; C 1.338 -1.282 0.829; H 1.410 -0.989 1.877; H 2.308 -1.190 0.342; H 0.968 -2.301 0.735; C 1.774 1.496 -0.106; H 1.642 2.577 -0.200; H 1.895 1.113 -1.117; H 2.690 1.272 0.443; C 0.401 -0.863 -1.785; H 0.223 -0.122 -2.567; H 1.446 -1.173 -1.823; H -0.229 -1.733 -1.970; F 0.076 1.313 1.820; H 0.922 1.413 0.908"}}, "rates": {"method": "Transition-state theory for this one path, with no tunnelling or recrossing, for a free precursor molecule in 100 Pa of the co-reactant. It's capped where the step or its reverse would outrun the collisions of hard spheres 5 Å across. Where the two bind by over about 90 kJ/mol, most of the precursor can be held as their complex, and reacts more slowly than this. It's the forward rate alone, in the high-pressure limit, so a small molecule at a reactor's pressure can be far slower, and a surface far faster. The rates aren't checked against measurements, and an error of 10 kJ/mol changes one 8-fold at 300 °C. The methods share their entropies, whose error can be tenfold too, and isn't in the spread.", "200 °C": {"log10_of_the_rate_per_s": {"ωB97M-V": -14.2, "PBE0-D3(BJ)": -12.7, "r²SCAN-D4": -9.7, "ωB97M(2)": -15.0, "CCSD(T)": -15.0}, "spread_across_methods_in_powers_of_ten": 5.3, "in_ωB97M-V": {"set_by": "the saddle", "ΔH_kJ_per_mol": 151, "log10_of_the_prefactor_of_exp(−ΔH/RT)_per_s": 2.4}}, "300 °C": {"log10_of_the_rate_per_s": {"ωB97M-V": -11.3, "PBE0-D3(BJ)": -10.0, "r²SCAN-D4": -7.5, "ωB97M(2)": -11.9, "CCSD(T)": -11.9}, "spread_across_methods_in_powers_of_ten": 4.4, "in_ωB97M-V": {"set_by": "the saddle", "ΔH_kJ_per_mol": 151, "log10_of_the_prefactor_of_exp(−ΔH/RT)_per_s": 2.5}}, "400 °C": {"log10_of_the_rate_per_s": {"ωB97M-V": -9.1, "PBE0-D3(BJ)": -8.1, "r²SCAN-D4": -6.0, "ωB97M(2)": -9.7, "CCSD(T)": -9.7}, "spread_across_methods_in_powers_of_ten": 3.8, "in_ωB97M-V": {"set_by": "the saddle", "ΔH_kJ_per_mol": 152, "log10_of_the_prefactor_of_exp(−ΔH/RT)_per_s": 2.6}}}, "species": [{"species": "Pt(MeCp)Me3", "name": "trimethyl(methylcyclopentadienyl)platinum", "formula": "C9H16Pt", "spin": "singlet", "spins_tried": ["singlet", "triplet", "quintet"], "starts_relaxed": {"by the learned potential": 36, "by DFT, until clearly higher": 7}, "in_PBE0-D3(BJ)": {"bonds_to_the_centre": [{"ligand": "MeCp", "count": 1, "binds": "by 5 of its 5 possible donor atoms", "distances_Å": {"Pt–C": [2.305, 2.306, 2.306, 2.31, 2.331]}, "sum_of_those_bonds'_orders": 0.84, "ligand's_intrinsic_charge_e": -0.41}, {"ligand": "Me", "count": 3, "distances_Å": {"Pt–C": 2.051}, "bond_order": 0.72, "relaxed_force_constant_N_per_m": 253, "ligand's_intrinsic_charge_e": -0.2}], "angles_degrees": {"C–Pt–C": [85, 86], "C–Pt–MeCp": [128, 129]}, "centre's_charge_e": {"intrinsic": 1.02, "Bader": 0.53}, "dipole_moment_D": 1.99, "highest_filled_level_eV": -6.24, "orbital_gap_eV": 6.01, "zero_point_energy_kJ_per_mol": 584.1, "entropy_at_298_K_J_per_mol_K": 484, "strongest_harmonic_infrared_bands_[cm⁻¹,km/mol]": [[815, 83], [1473, 24], [3040, 141], [3129, 55], [3145, 80]], "atoms_Å": "Pt 0.000 0.000 0.000; C -1.848 0.809 1.115; C -1.958 1.242 -0.238; C -1.990 2.653 -0.708; C -2.054 0.085 -1.054; C -2.035 -1.066 -0.203; C -1.914 -0.617 1.128; H -1.780 1.452 1.977; H -1.656 2.732 -1.743; H -1.352 3.290 -0.095; H -3.008 3.049 -0.654; H -2.158 0.082 -2.127; H -2.102 -2.093 -0.524; H -1.858 -1.244 2.004; C 1.379 -0.517 1.428; H 1.136 0.001 2.357; H 2.390 -0.243 1.129; H 1.342 -1.595 1.596; C 1.289 1.523 -0.463; H 1.301 2.246 0.355; H 0.936 2.013 -1.373; H 2.304 1.166 -0.630; C 1.155 -1.132 -1.264; H 1.014 -0.791 -2.291; H 2.212 -1.060 -1.012; H 0.849 -2.177 -1.187"}}, {"species": "HF", "name": "hydrogen fluoride", "formula": "HF", "smiles": "F", "spin": "singlet"}, {"species": "Pt(MeCp)Me2F", "name": "fluorodimethyl(methylcyclopentadienyl)platinum", "formula": "C8H13FPt", "spin": "singlet", "spins_tried": ["singlet", "triplet", "quintet"], "starts_relaxed": {"by the learned potential": 38, "by DFT, until clearly higher": 10}, "in_PBE0-D3(BJ)": {"bonds_to_the_centre": [{"ligand": "MeCp", "count": 1, "binds": "by 5 of its 5 possible donor atoms", "distances_Å": {"Pt–C": [2.149, 2.188, 2.312, 2.315, 2.374]}, "sum_of_those_bonds'_orders": 1.12, "ligand's_intrinsic_charge_e": -0.24}, {"ligand": "Me", "count": 2, "distances_Å": {"Pt–C": 2.046}, "bond_order": 0.74, "relaxed_force_constant_N_per_m": 255, "ligand's_intrinsic_charge_e": -0.15}, {"ligand": "F", "count": 1, "distances_Å": {"Pt–F": 1.974}, "bond_order": 0.41, "relaxed_force_constant_N_per_m": 286, "ligand's_intrinsic_charge_e": -0.63}], "angles_degrees": {"C–Pt–C": [84], "C–Pt–F": [85], "C–Pt–MeCp": [129, 130], "F–Pt–MeCp": [128]}, "centre's_charge_e": {"intrinsic": 1.19, "Bader": 0.79}, "dipole_moment_D": 4.52, "highest_filled_level_eV": -6.42, "orbital_gap_eV": 5.09, "zero_point_energy_kJ_per_mol": 493.4, "entropy_at_298_K_J_per_mol_K": 467, "strongest_harmonic_infrared_bands_[cm⁻¹,km/mol]": [[532, 77], [831, 54], [1539, 36], [3055, 87], [3151, 50]], "atoms_Å": "Pt 0.000 0.000 0.000; C 0.919 -2.117 0.140; C 0.347 -1.883 1.404; C 1.072 -1.807 2.698; C -1.057 -1.653 1.228; C -1.339 -1.724 -0.157; C -0.110 -1.970 -0.853; H 1.962 -2.318 -0.050; H 0.687 -2.553 3.397; H 2.139 -1.976 2.563; H 0.938 -0.821 3.148; H -1.766 -1.457 2.017; H -2.305 -1.600 -0.620; H -0.006 -2.135 -1.913; C -1.366 1.409 -0.581; H -2.290 1.237 -0.028; H -0.951 2.377 -0.310; H -1.556 1.356 -1.652; C 1.207 0.907 -1.388; H 1.498 1.864 -0.960; H 0.688 1.051 -2.334; H 2.089 0.286 -1.542; F 0.651 1.401 1.228"}}, {"species": "CH4", "name": "methane", "formula": "CH4", "smiles": "C", "spin": "singlet"}], "run_times": ["search over shapes, conformers and spins, with the learned potential OrbMol-v2, 4 runs (2 to 26 atoms): 10 to 190 s each on 4 vCPUs (AMD EPYC).", "PBE0-D3(BJ) relaxations and vibrations, in the DFT code, 2 runs (23 to 26 atoms): 397 to 507 s each on 16 vCPUs (AMD EPYC).", "single points in four functionals, with PBE0's charges and bond orders, in the DFT code, 3 runs (23 to 28 atoms): 122 to 192 s each on 16 vCPUs (AMD EPYC).", "PBE0-D3(BJ) relaxations and vibrations, in the DFT code, 2 runs (2 to 5 atoms): 4 to 7 s each on 4 vCPUs (AMD EPYC).", "single points in four functionals, with PBE0's charges and bond orders, in the DFT code, 2 runs (2 to 5 atoms): 9 to 14 s each on 4 vCPUs (AMD EPYC).", "PBE0 single points without and with spin–orbit coupling, in the DFT code, 3 runs (23 to 28 atoms): 14 to 21 s each on 8 vCPUs (AMD EPYC).", "CCSD(T) in a triple-zeta basis, and MP2 in a quadruple-zeta one, in the DFT code, 2 runs (23 to 26 atoms): 37 to 40 s each on one H200.", "PBE0 single points without and with spin–orbit coupling, in the DFT code, 2 runs (2 to 5 atoms): 3 s each on 4 vCPUs (AMD EPYC).", "CCSD(T) in a triple-zeta basis, and MP2 in a quadruple-zeta one, in the DFT code, 2 runs (2 to 5 atoms): 3 to 5 s each on 4 vCPUs (AMD EPYC).", "search for the saddle point, with the learned potential OrbMol-v2 (28 atoms): 408 s on 4 vCPUs (Intel Xeon).", "PBE0-D3(BJ) saddle search and vibrations, in the DFT code (28 atoms): 818 s on 16 vCPUs (AMD EPYC).", "CCSD(T) in a triple-zeta basis, and MP2 in a quadruple-zeta one, in the DFT code (28 atoms): 64 s on one H100."]}